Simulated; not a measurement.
{"property": "XPS core-level shifts at a defect", "host": "wurtzite GaN", "formula": "GaN", "space_group": "P6_3mc", "defect": "N on a site of Ga", "symbol": "N_Ga(+2)", "charge": 2, "series": ["Core-level shifts of the host's atoms around native defects in wurtzite GaN"], "method": "Every value is calculated by DFT, and not measured, in the plane-wave PAW program VASP 6.6.1. The cell has 156 sites, on a lattice from r²SCAN in our DFT code, with one mean-value k-point, a cutoff of 410 eV, a finer grid for the density than usual and the PAW files Ga_d_GW and N. The start is the lowest state of this charge in an earlier search of many sites, shapes and spins, in r²SCAN and HSE06. Its relaxation is in the meta-GGA r²SCAN, as a closed shell. That state's bonds, charges and core levels are used to choose at most three atoms, within 5.5 Å of the defect. On that structure, r²SCAN, the screened hybrid HSE06 and the GGA PBEsol give each one's binding energy as the difference of two total energies (ΔSCF), without and with a whole core hole. Its electron leaves the cell, the valence electrons relax, and the atoms and the other core electrons are held. The hole has no spin, and there is no spin–orbit coupling. Such an energy holds a constant of the PAW file, so only its shift is given, from a reference in the same supercell. Our own code aligns each cell with the perfect one by its far atoms' core levels, and takes out the potential of a charged defect's images, as Kumagai and Oba's point charges (Phys. Rev. B 89, 195205) in the crystal's calculated static permittivity. Bader charges are from critic2, with the smooth valence density summed in the whole density's basins, so they can differ from all-electron ones. The warm-ups start from neutral atoms' density, which in a charged cell draws a harmless warning from VASP's mixer (BRMIX).", "definitions": "A positive shift is to a higher binding energy. It's that between two peaks of one sample, with one Fermi level, in the limit of few defects. A defect that moves the Fermi level also moves all the peaks together, which isn't counted. A charged defect's own potential is counted, with no screening by free carriers or by a nearby defect of the other sign. The initial-state part is from the Kohn–Sham core level in the ground state, and the screening part is the rest, which is negative where the electrons screen the hole better than at the reference. The final state is the one that an SCF with a closed shell reached, and there are no satellites, widths or intensities. Few atoms lie beside a dilute defect, so a shift doesn't show that its peak could be seen. A small v is a vacancy.", "lab_check": "This method missed its lab check, whose mark was a mean miss of 25%. On 36 shifts of a host's atom with one or two known bonds changed, r²SCAN's mean miss was 0.63 eV, or 56% of the measured shifts' mean size (59% in HSE06 and 52% in PBEsol). Of the 34 that were measured at 0.3 eV or more, it gave 33 the right sign and 1 almost no shift, but it gave the smaller shift of Si–H in silicon the wrong sign. All are lines of O, C, Si, Ge or As, so no metal's line was checked, and none was measured at a lone defect in a bulk crystal. They are of the same bond at a surface, at an interface or in a film, where its strain, screening and charge differ. Our shift was too large in 13 of the 14 where our defect was charged (mostly O–H), and too small in 15 of the 22 where it was neutral. On 6 shifts between two forms of a guest, mostly in heavily doped or implanted samples, r²SCAN's mean miss was 2.55 eV (89%), with every sign right. Most of that miss is from two shifts in SiO₂ between forms of opposite charge, which it made about 2.5 times too large.", "known_error": "In our tests in r²SCAN, a cell about twice as large moved 35 shifts at 16 charged defects by a mean 0.02 eV (1.5% of their mean size) and at most 0.08, and 12 shifts at 6 neutral ones by a mean 0.04 eV (6%) and at most 0.15, at a deep defect in silicon. A cutoff of 600 eV with harder PAW files for the light elements moved 20 shifts by a mean 0.01 eV (0.7%). Like atoms' core levels in the perfect cells differ by up to 0.04 eV, and mostly by under 0.01, so a shift of under 0.1 eV means little. Searching 47 defects again, with three times the random moves, found a state that was over 0.1 eV lower at 5 of their 154 stable charges (3%), all in oxides.", "lines": [{"line": "N 1s", "atom": "N1", "which": "part of the defect itself, on no site of N's own or sharing one", "neighbours_in_r²SCAN": "3 N at 1.31 to 1.40 Å", "Bader_charge_in_r²SCAN_e": 0.07, "against": "the line of N in the perfect crystal", "no_value": {"r²SCAN": "With the core hole, the far atoms feel about half of the usual charge or less, by a rough test of ours. So unless a filled defect level is only polarised, the valence band may have given the defect much of an electron, leaving a hole spread over the cell, whose energy this cell can't give."}}, {"line": "Ga 2p", "atom": "Ga17", "which": "the Ga whose bonds the defect changes most, or one of several such, which is on or near a site of its own, 3.7 Å from the nearest part of the defect", "neighbours_in_r²SCAN": "3 N at 1.88 to 1.91 Å", "Bader_charge_in_r²SCAN_e": 1.54, "against": "the line of Ga in the perfect crystal", "shift_eV": {"r²SCAN": 1.41, "HSE06": 1.52, "PBEsol": 1.33}, "agreement_between_methods": "The three methods agree on the sign. They span 0.19 eV, or 13% of their mean size.", "parts_in_r²SCAN_eV": {"initial_state": 1.52, "screening": -0.11}, "alignment_and_images_included_in_r²SCAN_eV": 0.55, "reference_sites_in_r²SCAN": [{"neighbours": "4 N at 1.95 Å", "Bader_charge_e": 1.61}]}, {"line": "N 1s", "atom": "N5", "which": "of the N at and around the defect, the one with the largest negative initial-state shift, which is on or near a site of its own, 2.7 Å from the nearest part of the defect", "neighbours_in_r²SCAN": "3 Ga at 1.86 to 1.88 Å", "Bader_charge_in_r²SCAN_e": -1.58, "against": "the line of N in the perfect crystal", "shift_eV": {"r²SCAN": -0.78, "HSE06": -0.82, "PBEsol": -0.74}, "agreement_between_methods": "The three methods agree on the sign. They span 0.08 eV, or 10% of their mean size.", "parts_in_r²SCAN_eV": {"initial_state": -0.78, "screening": 0.0}, "alignment_and_images_included_in_r²SCAN_eV": 0.57, "reference_sites_in_r²SCAN": [{"neighbours": "4 Ga at 1.95 Å", "Bader_charge_e": -1.61}]}], "structure_in_r²SCAN": {"shape": "One N lies 0.66 Å from a 4-fold site of Ga, with 3 N at 1.31 to 1.40 Å. Of the host's other atoms, these have drawn apart: Ga–N from 1.95 to 2.76 Å.", "largest_force_eV_per_Å": 0.02, "triplet_above_the_closed_shell_at_this_structure_and_k_point_eV": 1.2, "nearest_and_most_shifted_atoms": {"columns": "atom, x, y and z (Å from the defect's middle), Bader charge (e), and initial-state shift (eV; Ga 2p and N 1s) from its own site in the perfect crystal, or for one of the defect's own atoms from its reference", "rows": ["N1 0.000 0.000 0.000 +0.07 +7.61", "N2 0.212 0.122 1.291 -0.72 +2.86", "N3 0.365 -1.188 -0.648 -0.89 +2.77", "N4 -0.844 0.913 -0.648 -0.89 +2.77", "N5 2.232 1.295 -0.823 -1.58 -0.78", "Ga6 -2.746 0.227 -0.112 +1.60 +1.17", "Ga7 -1.173 -2.496 -0.113 +1.60 +1.17", "Ga8 0.523 -1.614 2.383 +1.61 +1.22", "Ga9 -1.138 1.257 2.388 +1.61 +1.22", "Ga10 0.532 -1.427 -2.760 +1.61 +1.06", "Ga11 -0.973 1.176 -2.764 +1.61 +1.06", "N12 -2.692 -1.558 -0.793 -1.60 +0.80", "Ga13 -0.958 3.069 -0.116 +1.60 +1.21", "Ga14 2.181 -2.371 -0.120 +1.60 +1.22", "N15 -1.092 -2.478 1.806 -1.59 +0.87", "N16 -2.694 0.293 1.807 -1.59 +0.88", "Ga17 2.378 1.374 2.463 +1.54 +1.52"]}, "primitive_cell_Å": ["3.1839 0.0000 0.0000", "-1.5920 2.7574 0.0000", "0.0000 0.0000 5.1846"], "supercell_matrix": [[3, -1, 1], [-2, -3, 2], [1, -2, -2]], "nearest_image_Å": 12.6}, "run_times": ["r²SCAN relaxation in VASP, with core levels and a triplet's single point (156 atoms): 2,681 s on 16 vCPUs (AMD EPYC).", "r²SCAN relaxation of the perfect cell in VASP, with core levels (156 atoms): 701 s on 16 vCPUs (AMD EPYC).", "r²SCAN single point in VASP, and its Bader charges in critic2, 2 runs (156 atoms): 605 to 910 s each on 16 vCPUs (AMD EPYC).", "r²SCAN single points without a core hole and with each, in VASP, from a semilocal warm-up, 3 runs (156 atoms): 970 to 1,144 s each on 16 vCPUs (AMD EPYC).", "HSE06 single point without a core hole, in VASP, from a semilocal warm-up, 2 runs (156 atoms): 2,890 to 3,015 s each on 16 vCPUs (AMD EPYC).", "HSE06 single point with a core hole, in VASP, from a semilocal warm-up, 4 runs (156 atoms): 1,786 to 3,026 s each on 16 vCPUs (AMD EPYC, Intel Xeon).", "PBEsol single points without a core hole and with each, in VASP, from a semilocal warm-up, 3 runs (156 atoms): 486 to 1,112 s each on 16 vCPUs (AMD EPYC).", "PBEsol single point without a core hole, in VASP, from a semilocal warm-up (156 atoms): 181 s on 16 vCPUs (Intel Xeon)."]}